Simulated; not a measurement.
{"material": "amorphous SiO₂/largely crystalline HfO₂ with an oxide layer of 50% Ag and 50% Ba", "family": "dipole layers between amorphous silica and largely crystalline hafnia", "design": {"dopant": "Ag", "codopant": "Ba", "share": 50}, "added_cations_1e14_per_cm2": {"Ag": 3.63, "Ba": 3.63}, "method": "Learned potentials made this structure. NEP89 quenched the two films, and PET-MAD relaxed them, and then, with every mass set to 25 u, melted the middle of the stack at 5000 K, held it at 3200 K for 4.5 ps, cooled it to 1400 K in 9 ps and then to 100 K, and relaxed it. r²SCAN at 500 eV (PAW, Γ point, dipole correction) then relaxed it for up to 12 steps, towards 0.12 eV/Å. Atoms tagged 0 stayed where the potentials put them, and those tagged 2 moved as one body. The undoped stacks' and crystalline oxides' values were calculated beforehand in the DFT code, with the same PAW files. A threshold shift is the vacuum step of a blank, which is the same stack with a layer of HfO₂, less this stack's.", "check_against_measurements": "This method missed its check: for six elements, differences between mean shifts were 0.32 V off, where 0.25 was allowed and predicting no change gives 0.44. That supports a large change's direction, and not its size. The other quantities are unchecked. No measured shift was compared for Ag. No measured shift was compared for Ba.", "limits": "There is no silicon channel, gate metal or fixed charge, and the layer was put at the interface by hand. The potentials have no explicit long-range electrostatics. PET-MAD's energies favour large dipoles more than r²SCAN's do, so it probably exaggerates differences between layers. The slab's free faces can set its gap. The melt's height is fixed by an assumed volume for each oxide, which the added thickness mostly repeats.", "note": "This is one small glass. Its step scatters from glass to glass by 0.6 to 1.2 V, depending on the layer, so only the mean of many is a prediction. A state's shares are as the DFT code divides it among the atoms, and another division would give other shares.", "zero_of_the_shifts": "The blank only adds HfO₂ to HfO₂, which should shift nothing, yet its vacuum step lies 0.26 ± 0.05 V from that of the stack with no layer, for an unknown cause. So the zero of these shifts is unsure by about that much, and those from the blank were mostly more negative than the measured ones.", "threshold_shift_of_all_cells_V": {"mean": -1.157, "standard_error": 0.089, "cells": 121, "mean_from_the_stack_with_no_layer": -0.899}, "r2SCAN": {"vacuum_step_hafnia_less_silica_eV": -0.289, "slab_gap_eV": 2.561, "highest_filled_state_shares": {"O": 0.49, "Si": 0.01, "Hf": 0.03, "Ba": 0.0, "Ag": 0.46}, "lowest_empty_state_shares": {"O": 0.35, "Si": 0.03, "Hf": 0.02, "Ba": 0.04, "Ag": 0.55}, "threshold_shift_V": -1.296, "largest_force_left_eV_per_angstrom": 0.663, "dopants": {"Ag": {"effective_coordination_number": 3.66, "oxygen_bond_angstrom": 2.363, "share_of_its_oxygens_on_Si": 0.67, "share_of_its_oxygens_on_Hf": 0.42}, "Ba": {"effective_coordination_number": 5.79, "oxygen_bond_angstrom": 2.669, "share_of_its_oxygens_on_Si": 0.59, "share_of_its_oxygens_on_Hf": 0.45}}, "Si_O_Si_bridges": 41, "oxygens_on_one_Si": 14, "O_O_bonds": 0}, "structure_from_the_learned_potentials": {"cell_angstrom": [10.5, 10.5, 29.0], "elements": "O O Si O O O O Si O O O Si O O O Si O Si Si O O O O O O O Si O Si Si O O O Si O O Si O Si O Si O O O O Si O O Si O Si O O O O Si O O Si O O Si Si O O Si Si O Si Si O O O Hf O Hf O Hf Hf Hf Hf Hf O O O O O Hf O O O O O O O Hf O Hf O Hf O Hf O O Hf O Hf O Hf O O O Hf O O O O Hf O O O O O Hf O Hf Hf O O O Hf O Hf O O O O Hf O Hf O O O O Ba O O O Ba O Ag O Ba O Ag Ag Ag Ba", "tags": "01110110011110011111010011011001010100000110011000001100011110110000110111122212122222121112121122212221112212111122212212121121121111112222212111111111111111", "positions_angstrom": [[8.967, 6.445, 8.255], [0.452, 1.004, 13.538], [2.942, 3.714, 11.642], [4.851, 6.75, 9.842], [9.405, 0.626, 8.141], [7.858, 8.539, 14.925], [9.324, 4.702, 10.327], [9.169, 3.607, 6.386], [5.308, 5.463, 5.428], [6.887, 4.995, 11.52], [9.695, 9.27, 13.042], [8.205, 8.61, 13.379], [3.283, 7.766, 11.689], [7.286, 8.563, 8.019], [1.901, 3.538, 7.668], [0.267, 10.375, 12.441], [8.055, 0.31, 10.282], [2.06, 4.395, 9.011], [9.473, 10.41, 9.629], [2.656, 9.469, 9.683], [4.008, 9.13, 7.508], [3.704, 4.601, 9.054], [6.119, 5.39, 7.86], [0.86, 5.498, 8.929], [3.931, 10.448, 11.589], [7.222, 9.638, 12.538], [3.455, 10.267, 8.504], [8.166, 7.082, 12.801], [2.863, 9.271, 11.28], [6.698, 5.622, 6.308], [3.082, 10.198, 5.346], [0.012, 0.305, 10.833], [2.336, 0.606, 7.68], [7.452, 0.555, 11.805], [7.866, 4.524, 5.961], [2.143, 3.396, 12.944], [9.377, 0.523, 6.514], [7.292, 7.122, 5.953], [1.704, 3.716, 6.066], [3.676, 7.601, 5.212], [1.979, 0.696, 6.085], [1.622, 9.456, 12.287], [5.684, 7.072, 12.247], [3.804, 6.419, 7.392], [4.608, 0.813, 9.026], [7.168, 6.54, 11.626], [6.075, 1.252, 11.291], [8.884, 2.026, 6.062], [8.414, 7.812, 8.93], [9.402, 3.874, 7.972], [4.685, 5.792, 8.583], [0.396, 0.261, 5.937], [1.818, 3.688, 10.428], [3.726, 5.173, 11.736], [2.661, 4.949, 5.503], [9.754, 5.168, 8.876], [0.123, 4.007, 5.704], [3.691, 5.941, 15.623], [0.339, 3.211, 19.123], [8.258, 1.701, 12.574], [7.626, 7.358, 10.279], [7.172, 8.71, 6.385], [2.64, 4.891, 16.236], [4.01, 2.594, 11.062], [8.358, 9.813, 6.016], [4.127, 9.036, 5.891], [3.829, 6.07, 5.81], [2.122, 2.226, 5.509], [4.385, 6.605, 11.409], [4.591, 1.144, 10.718], [5.762, 9.239, 5.719], [9.619, 8.826, 9.296], [0.01, 1.842, 19.929], [7.365, 3.193, 18.115], [1.185, 5.186, 15.625], [3.892, 9.465, 22.253], [0.391, 5.584, 23.733], [2.14, 1.629, 23.356], [3.95, 8.61, 18.271], [7.388, 4.221, 22.263], [5.628, 5.841, 19.632], [2.141, 6.881, 23.361], [9.131, 5.631, 21.781], [7.393, 8.029, 23.788], [9.128, 0.381, 21.77], [0.39, 8.027, 23.783], [5.736, 7.302, 18.022], [0.39, 4.218, 22.258], [7.316, 9.724, 20.165], [3.06, 0.113, 17.918], [5.437, 1.973, 17.879], [5.643, 8.351, 21.972], [3.251, 3.333, 16.318], [2.139, 5.63, 21.777], [0.34, 6.902, 19.78], [0.156, 8.408, 18.23], [7.388, 2.776, 23.785], [7.39, 9.467, 22.253], [9.137, 3.105, 21.969], [9.133, 5.77, 19.638], [9.139, 8.351, 21.969], [0.389, 9.466, 22.254], [7.385, 0.334, 23.727], [0.641, 4.445, 20.155], [4.994, 0.375, 16.488], [0.556, 9.808, 19.78], [9.136, 1.63, 23.355], [5.638, 3.104, 21.971], [2.145, 0.72, 19.592], [5.642, 5.633, 21.779], [1.739, 2.613, 18.504], [7.392, 6.968, 20.05], [8.881, 0.643, 19.546], [3.85, 1.896, 19.909], [3.892, 0.331, 23.726], [2.142, 3.102, 21.966], [0.39, 2.774, 23.778], [7.371, 8.365, 18.63], [5.637, 0.382, 21.767], [3.891, 8.026, 23.783], [7.426, 4.467, 19.906], [2.14, 8.351, 21.969], [9.556, 4.007, 18.426], [5.642, 6.88, 23.366], [6.375, 0.831, 15.348], [3.829, 3.334, 18.376], [5.638, 1.627, 23.356], [4.23, 9.014, 16.224], [3.855, 4.556, 20.11], [0.382, 0.334, 23.726], [5.526, 0.728, 19.708], [7.217, 1.808, 19.866], [2.248, 6.112, 19.655], [2.156, 7.737, 18.204], [3.892, 9.758, 20.102], [8.944, 7.069, 18.045], [7.387, 5.584, 23.743], [9.139, 6.882, 23.365], [3.887, 2.774, 23.785], [3.89, 4.218, 22.26], [2.137, 0.379, 21.773], [0.449, 8.944, 16.415], [3.89, 5.584, 23.735], [3.998, 7.1, 19.834], [9.135, 0.216, 15.642], [5.541, 4.501, 18.116], [2.586, 5.074, 17.937], [7.654, 3.969, 16.251], [7.338, 3.288, 9.956], [8.93, 9.62, 18.181], [10.359, 3.201, 12.206], [8.64, 1.659, 17.81], [2.06, 7.846, 14.87], [5.844, 9.909, 18.111], [1.969, 2.181, 14.794], [9.72, 4.45, 15.82], [7.634, 2.768, 14.4], [6.205, 6.32, 15.454]]}, "structure_after_r2SCAN": {"cell_angstrom": [10.5, 10.5, 29.0], "elements": "O O Si O O O O Si O O O Si O O O Si O Si Si O O O O O O O Si O Si Si O O O Si O O Si O Si O Si O O O O Si O O Si O Si O O O O Si O O Si O O Si Si O O Si Si O Si Si O O O Hf O Hf O Hf Hf Hf Hf Hf O O O O O Hf O O O O O O O Hf O Hf O Hf O Hf O O Hf O Hf O Hf O O O Hf O O O O Hf O O O O O Hf O Hf Hf O O O Hf O Hf O O O O Hf O Hf O O O O Ba O O O Ba O Ag O Ba O Ag Ag Ag Ba", "tags": "01110110011110011111010011011001010100000110011000001100011110110000110111122212122222121112121122212221112212111122212212121121121111112222212111111111111111", "positions_angstrom": [[8.967, 6.445, 8.255], [0.585, 1.451, 13.039], [3.124, 3.765, 11.686], [4.916, 6.754, 9.832], [9.405, 0.626, 8.141], [8.075, 9.23, 15.092], [9.336, 4.783, 10.352], [9.169, 3.607, 6.386], [5.308, 5.463, 5.428], [7.195, 5.288, 11.946], [9.749, 9.68, 12.956], [8.313, 9.112, 13.514], [3.31, 7.853, 11.653], [7.286, 8.563, 8.019], [1.901, 3.538, 7.668], [0.338, 10.653, 12.196], [8.064, -0.034, 10.269], [2.058, 4.387, 9.046], [9.486, 10.336, 9.547], [2.661, 9.462, 9.649], [4.008, 9.13, 7.508], [3.699, 4.613, 9.044], [6.119, 5.39, 7.86], [0.86, 5.498, 8.929], [3.996, 10.516, 11.544], [7.212, 10.0, 12.712], [3.455, 10.267, 8.504], [8.182, 7.565, 12.986], [2.906, 9.356, 11.227], [6.698, 5.622, 6.308], [3.082, 10.198, 5.346], [0.089, 0.367, 10.583], [2.336, 0.606, 7.68], [7.538, 0.676, 11.655], [7.866, 4.524, 5.961], [2.613, 3.316, 13.091], [9.377, 0.523, 6.514], [7.292, 7.122, 5.953], [1.704, 3.716, 6.066], [3.676, 7.601, 5.212], [1.979, 0.696, 6.085], [1.637, 9.639, 12.16], [5.748, 7.324, 12.162], [3.804, 6.419, 7.392], [4.608, 0.813, 9.026], [7.3, 6.848, 11.795], [6.168, 1.321, 11.088], [8.884, 2.026, 6.062], [8.414, 7.812, 8.93], [9.402, 3.874, 7.972], [4.685, 5.792, 8.583], [0.396, 0.261, 5.937], [1.892, 3.793, 10.547], [3.905, 5.233, 11.727], [2.661, 4.949, 5.503], [9.754, 5.168, 8.876], [0.123, 4.007, 5.704], [4.005, 6.449, 14.571], [0.826, 4.235, 18.296], [8.449, 1.903, 12.073], [7.728, 7.439, 10.35], [7.172, 8.71, 6.385], [3.071, 5.416, 15.363], [4.14, 2.688, 10.949], [8.358, 9.813, 6.016], [4.127, 9.036, 5.891], [3.829, 6.07, 5.81], [2.122, 2.226, 5.509], [4.446, 6.71, 11.415], [4.651, 1.202, 10.656], [5.762, 9.239, 5.719], [9.692, 8.77, 9.166], [0.522, 2.879, 19.132], [7.88, 4.183, 17.452], [1.569, 5.606, 14.873], [4.402, 10.517, 21.394], [0.9, 6.636, 22.874], [2.649, 2.68, 22.498], [4.426, 9.638, 17.458], [7.897, 5.273, 21.404], [6.13, 6.934, 18.814], [2.65, 7.932, 22.502], [9.64, 6.683, 20.923], [7.902, 9.081, 22.929], [9.638, 1.432, 20.911], [0.9, 9.078, 22.925], [6.1, 8.307, 17.168], [0.899, 5.27, 21.4], [7.769, 10.72, 19.229], [3.418, 1.181, 17.092], [5.992, 2.962, 17.124], [6.152, 9.402, 21.114], [3.903, 3.999, 15.638], [2.649, 6.682, 20.919], [0.887, 7.959, 18.985], [0.688, 9.518, 17.449], [7.897, 3.828, 22.927], [7.899, 10.519, 21.395], [9.646, 4.156, 21.111], [9.672, 6.848, 18.768], [9.649, 9.402, 21.11], [0.898, 10.518, 21.396], [7.894, 1.386, 22.869], [1.173, 5.483, 19.294], [5.229, 1.491, 15.657], [1.034, 10.847, 19.028], [9.645, 2.682, 22.497], [6.148, 4.156, 21.113], [2.609, 1.824, 18.802], [6.151, 6.685, 20.921], [2.238, 3.644, 17.702], [7.919, 8.018, 18.969], [9.391, 1.623, 18.761], [4.366, 2.882, 19.118], [4.401, 1.383, 22.868], [2.651, 4.153, 21.108], [0.9, 3.826, 22.92], [7.885, 9.352, 17.43], [6.147, 1.433, 20.909], [4.4, 9.077, 22.925], [7.947, 5.529, 19.147], [2.65, 9.403, 21.11], [10.04, 5.043, 17.632], [6.151, 7.932, 22.507], [6.562, 1.857, 14.417], [4.386, 4.305, 17.638], [6.147, 2.679, 22.498], [4.526, 10.089, 15.417], [4.344, 5.603, 19.278], [0.891, 1.385, 22.867], [6.084, 1.674, 18.848], [7.741, 2.821, 19.117], [2.742, 7.074, 18.753], [2.645, 8.67, 17.268], [4.407, 10.787, 19.234], [9.622, 8.108, 17.152], [7.896, 6.636, 22.885], [9.648, 7.933, 22.506], [4.396, 3.825, 22.927], [4.4, 5.269, 21.401], [2.647, 1.43, 20.915], [1.058, 10.334, 15.723], [4.399, 6.635, 22.876], [4.439, 8.124, 19.01], [9.31, 1.333, 14.957], [6.08, 5.517, 17.365], [3.12, 5.98, 17.015], [8.087, 4.807, 15.569], [7.251, 3.572, 10.174], [9.448, 10.659, 17.361], [10.492, 3.659, 12.293], [9.184, 2.692, 17.077], [2.469, 8.514, 14.549], [6.265, 10.924, 17.167], [2.359, 1.81, 14.735], [10.094, 5.02, 14.929], [7.67, 3.676, 13.57], [6.409, 6.721, 15.019]]}, "run_times": ["melt and quench of 2 cells with the learned potential PET-MAD, 64 runs (158 atoms): 1,926 to 5,491 s each on 4 vCPUs (AMD EPYC, Intel Xeon).", "r²SCAN relaxation, 122 runs (158 atoms): 113 to 1,238 s each on 16 vCPUs (AMD EPYC, Intel Xeon).", "HSE06 single point, 3 runs (158 atoms): 436 to 869 s each on 16 vCPUs (AMD EPYC, Intel Xeon)."]}